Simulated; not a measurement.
{"formula": "MgAu6Zn8", "space_group": "R-3", "property": "orbital make-up of the electronic states", "method": {"name": "r²SCAN, with Löwdin's projections of the states", "program": "our DFT code", "known_error": "In our tests on 61 crystals, our DFT code and VASP agreed within 0.05 eV on a centre and 1 point on a share nine times in ten, but another choice of orbitals often changes a share by 10 to 60% of itself, and typically moves a centre by 0.1 eV, or by 0.3 for an early metal's d and 0.7 for a metal's p."}, "notes": ["Our DFT code projects the states on free atoms' orbitals, made orthogonal by Löwdin's method, and our own script averages over energy, so counts and shares are approximate.", "A shell's centre is the mean energy of the middle 80% of its filled states, over all its element's atoms, and its marks are the means around their 10% and 90% points. Its count includes its share of the bonds, so a formally empty shell has one too.", "In our tests against measurement (in arXiv:1505.05245 and arXiv:2007.11150), r²SCAN put the d states of Zn and Cd 1.6 to 3.2 eV too high.", "Energies are from the Fermi level, and states are counted down to −12 eV, or −17 for Zn 3d. A shell may have gaps between its marks, so its centre is a mean and needn't be a level. Weight in a distant band can pull a mark far out, and the centre too.", "Densities of states are of both spins, and are converged to about 5%, except beside narrow peaks and in dips. Those at the Fermi level are averaged over about 0.1 eV, so beside a steep edge they take in its tail.", "These states are calculated without spin–orbit coupling, which would split Au 5d."], "caution": "Some of these results are doubtful; see the notes after them.", "values": {"filled_shells": {"Au 5d": {"electrons_per_atom": 9.8, "centre_eV": -5.13, "lower_mark_eV": -7.1, "upper_mark_eV": -3.9}, "Zn 3d": {"electrons_per_atom": 10.0, "centre_eV": -7.46, "lower_mark_eV": -7.9, "upper_mark_eV": -6.5}}, "states_at_the_fermi_level_per_eV_per_atom": 0.32, "mean_states_per_eV_per_atom_in_ranges_from_the_fermi_level": {"−1.5 to 0 eV": 0.3, "−0.3 to 0 eV": 0.3, "0 to 0.3 eV": 0.29, "0 to 1.5 eV": 0.22}, "shares_at_the_fermi_level_percent": {"Au 5d": 6, "Zn 3d": 1, "the rest": 93}, "states_at_the_fermi_level_per_eV_per_atom_of_its_element": {"Au 5d": 0.049, "Zn 3d": 0.007}}, "structure": {"cell": {"a": 7.54, "c": 15.941}, "sites": [["Mg", "3a", 0, 0, 0], ["Au", "18f", 0.002, 0.341, 0.0555], ["Zn", "6c", 0, 0, 0.3314], ["Zn", "18f", 0.0007, 0.3255, 0.8816]], "relaxed_in": "r²SCAN", "starting_structure": "a calculated one from the Alexandria database"}, "ground_state": {"method": "r²SCAN", "program": "our DFT code", "energy_above_hull_meV_per_atom": 13, "magnetic_order": "none"}, "notes_on_the_results": {"notes": ["Within 1.5 eV of the Fermi level the density of states, per eV and atom and averaged over about 0.1 eV, is highest (0.33) at −0.55 eV. Within 1.5 eV of the Fermi level it is lowest (0.17) at +1.40 eV.", "The rest of the states lies in shells that aren't named, such as most elements' outer s, or in no orbital, as between the atoms. At the Fermi level it is so large that the named shells are a poor description. Most metals' empty p shells aren't projected on, so their neighbours' counts and shares take in part of that weight."]}, "run_times": {"this_property": ["Our DFT code, r²SCAN single point with density of states (15 atoms, 6×6×6 k-mesh, 11×11×11 k-mesh for the density of states): 58 s on 16 vCPUs (Intel Xeon)."]}}